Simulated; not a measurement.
{"formula": "Cd2(SO4)(OH)2", "space_group": "C2/c", "property": "point defect", "of": {"defect": "Cd vacancy"}, "method": {"name": "HSE06 supercell at one k-point, with the atoms held where r²SCAN left them after a search in PBEsol, and corrected for its size", "program": "VASP 6.6.1, with our DFT code for the band gap and the permittivities, and pydefect 0.10.1 for the correction", "known_error": "This sort of defect wasn't checked systematically, but donors' levels deeper than 0.1 eV were 0.3 eV from measured ones on average, and anion vacancies' 0.5 eV; it binds localised holes less deeply than our study in r²SCAN, by up to 2 eV in the widest gaps."}, "notes": ["Charges from +2 to −2 were calculated, in a supercell of 88 atoms whose images lie 10.1 Å apart. There, at one mean-value k-point, away from Γ, VASP relaxed 46 defect structures with PBEsol, and then, with r²SCAN, the best at each charge that the defect held. A relaxation stops, often at its first step in the second functional, once it is predicted to gain under 4 meV more in the first or 8 meV in the second, and that gain is counted. One that runs out of steps may have up to 50 meV left. The size correction (after Kumagai and Oba) uses a static permittivity of 7.0 to 8.1 by axis.", "Each charge's spin was chosen at a k-point that splits degenerate levels, and in PBEsol unless another came close there, so a higher one may be the true one. Only the nearest neighbours are listed, so longer bonds may be left out.", "The remaining notes are on the crystal's structure and ground state.", "The gap in r²SCAN is typically 20 to 30% too narrow, by our tests."], "caution": "Some of these results are doubtful; see the notes after them.", "structure": {"cell": {"a": 11.602, "b": 7.753, "c": 6.485, "beta": 116.74}, "sites": [["Cd", "8f", 0.2487, 0.0974, 0.1866], ["H", "8f", 0.0904, 0.1398, 0.6931], ["S", "4e", 0, 0.3132, 0.25], ["O", "8f", 0.0417, 0.2056, 0.108], ["O", "8f", 0.1093, 0.4248, 0.4058], ["O", "8f", 0.1816, 0.1335, 0.7995]], "relaxed_in": "r²SCAN", "starting_structure": "a calculated one from the Materials Project"}, "values": {"host_band_gap_eV": 4.57, "stable_charges": null, "transition_levels": [{"charges": "+2/+1", "above_valence_band_eV": 0.38, "below_conduction_band_eV": 4.2}, {"charges": "+1/0", "above_valence_band_eV": null, "below_conduction_band_eV": null}, {"charges": "0/-2", "above_valence_band_eV": null, "below_conduction_band_eV": null}]}, "ground_state": {"method": "r²SCAN", "program": "our DFT code", "energy_above_hull_meV_per_atom": 0, "magnetic_order": "none"}, "notes_on_the_results": {"notes": ["VASP then ran HSE06 on five of the defect's structures and on the perfect cell, with the atoms held. Those are the states that were stable in r²SCAN or might become so, and the hybrid hasn't tested any other charge. The valence-band top is the perfect cell's highest level, moved by r²SCAN's step from its k-point to the true top, and the gap of 4.6 eV is HSE06's by our DFT code.", "The study in r²SCAN has these doubts. The closed shell at a charge of 0 came out unstable beside a stable open one, from whose structure it wasn't started. So a lower form or spin of it may have been missed, and its energy and levels aren't settled. By this method a hole also traps itself in the perfect crystal, by 0.66 eV, so no more than the rest of its depth binds it to the defect. The hybrid ran only on its structures, so a level beside a charge of 0 isn't settled here either.", "As the Fermi level rises through the gap, the defect's charge seems to go from +2 to +1, then 0, then −2. (+2/+1) lies 0.38 eV above the valence-band top and 4.20 eV below the conduction-band bottom. (+1/0) isn't settled, and came out 1.91 eV above the valence-band top and 2.66 eV below the conduction-band bottom. (0/−2) isn't settled, and came out 1.95 eV above the valence-band top and 2.62 eV below the conduction-band bottom. It takes more than one electron at once (negative U), and there the charge −1 lies 0.37 eV higher.", "Counting from the valence-band top, the study from r²SCAN's energies, in the same gap, has (+2/+1) at 0.30 eV; (+1/−1) unsettled at 1.47 eV; (−1/−2) at 2.58 eV. That study's energy at a charge of −1 isn't plain r²SCAN's, whose self-interaction tends to spread a carrier. The trapped hole's energy is taken from its orbital, as calculated in the same structure without that carrier. Not all of that study's levels are settled.", "At a charge of −2, its 6 nearest O (at first 2.20 to 2.41 Å away) move by up to 0.3 Å outwards, and its 2 nearest H (at first 2.62 Å away) move about 0.15 Å inwards. At a charge of 0, one H atom nearby moves 3.4 Å, into the empty site, and then has 1 O at 1.02 Å, and two O have formed a bond of 1.46 Å. At a charge of +1, with one unpaired electron and 96% of the atoms' spin on two O, one O atom nearby moves 3.9 Å, into the empty site, and then has 1 O at 1.33 Å. At a charge of +2, with two unpaired electrons and 98% of the atoms' spin on two O, one H atom nearby moves 2.3 Å, and then has 1 O at 1.03 Å, while one other H atom moves 2.2 Å away from the site, and two O have formed a bond of 1.23 Å.", "At a charge of +2, HSE06 leaves a force of 1.5 eV/Å, net of any in the perfect cell, on an atom, so that state might gain up to some tenths of an eV by relaxing. With self-interaction taken out, the study in r²SCAN traps a hole 2.58 eV from the valence-band top, at a charge of −1. Methods can differ by half an eV or more on such a carrier, even on one structure.", "At a charge of +2 at least one starting structure didn't settle, or rearranged the whole cell, and is left out. At a charge of 0 or above, the vacancy's holes can bond the anions around it in many ways. So further starting structures brought those anions together, or moved one towards the empty site. The most promising new structures, if any, were also relaxed in r²SCAN, and count where it finds them clearly lower. A still lower one isn't ruled out.", "In the study in r²SCAN, the last hole at a charge of +2 is bound hardly more deeply, if at all, than one that traps itself in the perfect crystal, which gains 0.66 eV with its self-interaction avoided. So it may belong or pass to the host, and that charge may not be stable. HSE06 often makes so wide a gap too narrow, by a few tenths of an eV or, in the widest, by over 2 eV, so levels may lie further from one edge or both than is given, and one just inside the true gap may be missed."]}, "run_times": {"this_property": ["Our DFT code, r²SCAN single point (22 atoms, 36 k-points): 15 s on 4 vCPUs (Intel Xeon).", "Our DFT code, HSE06 single point with band energies (22 atoms, 3×3×3 k-mesh, bands at 1 k-point): 52 s on 16 vCPUs (AMD EPYC).", "Our DFT code, r²SCAN single point with band energies (22 atoms, 75 k-points, bands at 4 k-points): 21 s on 4 vCPUs (Intel Xeon).", "Our DFT code, r²SCAN DFPT Γ-point phonons, permittivity and Born charges with their ground state (22 atoms, 36 k-points, further k-points of its own for the field's response): 46 s on 16 vCPUs (AMD EPYC).", "pydefect, finite-size charge corrections, 44 runs: 2 to 5 s each on 4 vCPUs, summing to 1.9 min.", "Its runs, timed or not, include those on the perfect crystal, and the semilocal search for the defect's structures."]}}